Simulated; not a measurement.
{"formula": "Am(SO4)2·4H2O", "space_group": "Fddd", "property": "Bader charges", "method": {"name": "r²SCAN+rVV10, with Bader's analysis of the density", "program": "our DFT code", "known_error": "In our tests on over 100 crystals, our DFT code's and VASP's mean charges of an element differed by 0.01 e in the median, and by about 0.3 e at most, in perchlorates, where our DFT code's match a calculation with all the electrons."}, "notes": ["Sites are numbered by element in the order of the structure's list, and are given only where an element's atoms differ by 0.05 e or more.", "A Bader charge is not an oxidation state: in a salt it's usually smaller, and in an alloy it also counts how the atoms share the space.", "Our own script averages the atoms' charges, and gives any maximum of the density on a bond between two like atoms of a non-metal or metalloid to those atoms.", "The values leave out spin–orbit coupling.", "The remaining notes are on the crystal's structure and ground state.", "Nearly all the compounds of Am from which the hull is built are copies of like elements' compounds, so a missing competing phase is likelier than usual.", "A partly filled 5f shell has several states in r²SCAN, and a calculation can end in one that is up to 0.1 eV per atom above the lowest, with another gap and another ranking of the magnetic orders. In our tests against measurement, r²SCAN bound trivalent americium too weakly, by about 0.8 eV for each Am atom, and tetravalent by 0.4. So it can make americium divalent where it really isn't.", "r²SCAN puts the filled 5f levels of americium too high and the empty ones too low, so the real gap may be much wider than r²SCAN's, as it was by 1.5 to 2 eV in our tests of three dioxides.", "r²SCAN+rVV10 can choose the wrong magnetic order, or give one to a crystal that really has none."], "caution": "The crystal's structure or ground state is in some doubt; see the notes after the results.", "values": {"mean_charges_e": {"Am": 2.64, "H": 0.66, "S": 4.1, "O": -1.34}, "charges_of_unlike_sites_e": {"O1": -1.4, "O2": -1.37, "O3": -1.25}, "mean_basin_volumes_Å3": {"Am": 15.0, "H": 1.6, "S": 3.5, "O": 15.5}}, "structure": {"origin_choice": 2, "cell": {"a": 5.518, "b": 12.139, "c": 26.384}, "sites": [["Am", "8a", 0.125, 0.125, 0.125], ["H", "32h", 0.0539, -0.0002, 0.305], ["H", "32h", 0.1276, 0.35, 0.9801], ["S", "16g", 0.125, 0.125, 0.4285], ["O", "32h", 0.0932, 0.3601, 0.7097], ["O", "32h", 0.106, 0.0265, 0.8548], ["O", "32h", 0.1017, 0.3185, 0.304]], "relaxed_in": "r²SCAN+rVV10", "starting_structure": "a guess, made by putting other elements into another crystal's structure, with its cell estimated from like compounds, by learned potentials and a fit to DFT's volumes"}, "ground_state": {"method": "r²SCAN+rVV10", "program": "our DFT code", "energy_above_hull_meV_per_atom": 10, "magnetic_order": "ferromagnetic", "kind_of_order_is_decided_in_this_method": false}, "notes_on_the_results": {"notes": ["The remaining notes are on the crystal's structure and ground state.", "The ground state's moments on americium are the spins alone, without the orbital moments that spin–orbit coupling brings. The real moments on americium, and their order, may be quite different, or they may vanish.", "The magnetic order is undecided, since the lowest states are too close to rank with confidence.", "A distortion to a lower symmetry shifts atoms by up to 0.03 Å, which is averaged out in the structure that is given."]}, "run_times": {"this_property": ["Our DFT code, r²SCAN+rVV10 single point with Bader charges (92 atoms, 60 k-points, spin-polarised): 10 min on 16 vCPUs (Intel Xeon)."]}}